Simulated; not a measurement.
{"formula": "Sc6NiRh2", "space_group": "Fmmm", "property": "orbital make-up of the electronic states", "method": {"name": "r²SCAN, with Löwdin's projections of the states", "program": "our DFT code", "known_error": "In our tests on 61 crystals, our DFT code and VASP agreed within 0.05 eV on a centre and 1 point on a share nine times in ten, but another choice of orbitals often changes a share by 10 to 60% of itself, and typically moves a centre by 0.1 eV, or by 0.3 for an early metal's d and 0.7 for a metal's p."}, "notes": ["Our DFT code projects the states on free atoms' orbitals, made orthogonal by Löwdin's method, and our own script averages over energy, so counts and shares are approximate.", "A shell's centre is the mean energy of the middle 80% of its filled states, over all its element's atoms, and its marks are the means around their 10% and 90% points. Its count includes its share of the bonds, so a formally empty shell has one too.", "Energies are from the Fermi level, and states are counted down to −12 eV, or −17 for Sc 3d. A shell may have gaps between its marks, so its centre is a mean and needn't be a level. Weight in a distant band can pull a mark far out, and the centre too.", "Densities of states are of both spins, and are converged to about 5%, except beside narrow peaks and in dips. Those at the Fermi level are averaged over about 0.1 eV, so beside a steep edge they take in its tail.", "The rest of the states lies in shells that aren't named, such as most elements' outer s, or in no orbital, as between the atoms. Most metals' empty p shells aren't projected on, so their neighbours' counts and shares take in part of that weight.", "The d shell of Sc is wide enough to take in part of the neighbours' states, so its weight in the filled states and at the Fermi level can be too high.", "The remaining notes are on the crystal's structure and ground state.", "r²SCAN can give a metal moments that are too large, or that the real one lacks, and can choose the wrong order."], "structure": {"cell": {"a": 4.597, "b": 10.877, "c": 13.808}, "sites": [["Sc", "8h", 0, 0.3577, 0], ["Sc", "16m", 0, 0.1425, 0.166], ["Ni", "4a", 0, 0, 0], ["Rh", "8i", 0, 0, 0.3336]], "relaxed_in": "r²SCAN", "starting_structure": "a calculated one from the Alexandria database"}, "values": {"filled_shells": {"Sc 3d": {"electrons_per_atom": 1.8, "centre_eV": -1.64, "lower_mark_eV": -3.5, "upper_mark_eV": -0.2}, "Ni 3d": {"electrons_per_atom": 8.8, "centre_eV": -2.16, "lower_mark_eV": -3.0, "upper_mark_eV": -1.3}, "Rh 4d": {"electrons_per_atom": 8.4, "centre_eV": -2.9, "lower_mark_eV": -3.7, "upper_mark_eV": -1.8}}, "states_at_the_fermi_level_per_eV_per_atom": 0.72, "mean_states_per_eV_per_atom_in_ranges_from_the_fermi_level": {"−1.5 to 0 eV": 0.72, "−0.3 to 0 eV": 0.86, "0 to 0.3 eV": 0.65, "0 to 1.5 eV": 0.99}, "shares_at_the_fermi_level_percent": {"Sc 3d": 61, "Rh 4d": 12, "Ni 3d": 10, "the rest": 17}, "states_at_the_fermi_level_per_eV_per_atom_of_its_element": {"Sc 3d": 0.66, "Ni 3d": 0.64, "Rh 4d": 0.39}}, "ground_state": {"method": "r²SCAN", "program": "our DFT code", "energy_above_hull_meV_per_atom": 67, "magnetic_order": "ferromagnetic"}, "notes_on_the_results": {"notes": ["Within 1.5 eV of the Fermi level the density of states, per eV and atom and averaged over about 0.1 eV, is highest (1.72) at +1.05 eV. Within 1.5 eV of the Fermi level it is lowest (0.54) at −1.30 eV."]}, "run_times": {"this_property": ["Our DFT code, r²SCAN single point with density of states (9 atoms, 9×9×9 k-mesh, 16×16×16 k-mesh for the density of states, spin-polarised): 67 s on 16 vCPUs (AMD EPYC)."]}}